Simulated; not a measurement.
{"formula": "Mg2Cu3Ga2", "space_group": "C2/m", "property": "orbital make-up of the electronic states", "method": {"name": "r²SCAN, with Löwdin's projections of the states", "program": "our DFT code", "known_error": "In our tests on 61 crystals, our DFT code and VASP agreed within 0.05 eV on a centre and 1 point on a share nine times in ten, but another choice of orbitals often changes a share by 10 to 60% of itself, and typically moves a centre by 0.1 eV, or by 0.3 for an early metal's d and 0.7 for a metal's p."}, "notes": ["Our DFT code projects the states on free atoms' orbitals, made orthogonal by Löwdin's method, and our own script averages over energy, so counts and shares are approximate.", "A shell's centre is the mean energy of the middle 80% of its filled states, over all its element's atoms, and its marks are the means around their 10% and 90% points. Its count includes its share of the bonds, so a formally empty shell has one too.", "Energies are from the Fermi level, and states are counted down to −12 eV, or −17 for Ga 4s and Ga 4p. A shell may have gaps between its marks, so its centre is a mean and needn't be a level. Weight in a distant band can pull a mark far out, and the centre too.", "Densities of states are of both spins, and are converged to about 5%, except beside narrow peaks and in dips. Those at the Fermi level are averaged over about 0.1 eV, so beside a steep edge they take in its tail.", "The rest of the states lies in shells that aren't named, such as most elements' outer s, or in no orbital, as between the atoms. Most metals' empty p shells aren't projected on, so their neighbours' counts and shares take in part of that weight."], "structure": {"cell": {"a": 9.215, "b": 4.062, "c": 6.255, "beta": 113.26}, "sites": [["Mg", "4i", 0.3542, 0, 0.2543], ["Cu", "2a", 0, 0, 0], ["Cu", "4i", 0.1151, 0, 0.4316], ["Ga", "4i", 0.363, 0, 0.7878]], "relaxed_in": "r²SCAN", "starting_structure": "a calculated one from the Alexandria database"}, "values": {"filled_shells": {"Cu 3d": {"electrons_per_atom": 9.8, "centre_eV": -3.38, "lower_mark_eV": -4.3, "upper_mark_eV": -2.4}, "Ga 4s": {"electrons_per_atom": 1.4, "centre_eV": -6.83, "lower_mark_eV": -9.5, "upper_mark_eV": -1.7}, "Ga 4p": {"electrons_per_atom": 3.2, "centre_eV": -3.19, "lower_mark_eV": -6.6, "upper_mark_eV": -0.6}}, "states_at_the_fermi_level_per_eV_per_atom": 0.23, "mean_states_per_eV_per_atom_in_ranges_from_the_fermi_level": {"−1.5 to 0 eV": 0.35, "−0.3 to 0 eV": 0.25, "0 to 0.3 eV": 0.24, "0 to 1.5 eV": 0.24}, "shares_at_the_fermi_level_percent": {"Ga 4p": 51, "Cu 3d": 14, "Ga 4s": 6, "the rest": 30}, "states_at_the_fermi_level_per_eV_per_atom_of_its_element": {"Cu 3d": 0.074, "Ga 4s": 0.048, "Ga 4p": 0.41}}, "ground_state": {"method": "r²SCAN", "program": "our DFT code", "energy_above_hull_meV_per_atom": 80, "magnetic_order": "none"}, "notes_on_the_results": {"notes": ["Within 1.5 eV of the Fermi level the density of states, per eV and atom and averaged over about 0.1 eV, is highest (0.42) at −1.05 eV. Within 1.5 eV of the Fermi level it is lowest (0.19) at +0.60 eV."]}, "run_times": {"this_property": ["Our DFT code, r²SCAN single point with density of states (7 atoms, 600 k-points, 3,888-point k-mesh for the density of states): 40 s on 16 vCPUs (AMD EPYC)."]}}